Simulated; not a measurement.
{"formula": "Cu2Mn2O7", "space_group": "C2/c", "property": "band gap", "method": {"name": "HSE06, without phonons or spin–orbit coupling", "program": "dft", "known_error": "In our tests on 44 magnetic insulators of 3d metals, HSE06 missed the measured gap, mostly an edge of absorption, by 0.7 eV on average, and was usually too wide."}, "notes": ["Whether the gap is direct is judged in the zone of the magnetic cell, which is twice as large as the crystal's primitive cell and folds its bands.", "HSE06 can hold up moments and open a false gap in a compound that is really a metal, as many with one d electron or a mixed valence are.", "Excitations within a partly filled d shell can absorb light far below this gap.", "The remaining notes are on the crystal's structure and ground state.", "r²SCAN binds monovalent Cu in oxides too weakly against divalent Cu and the metal, by about 0.1 eV for each Cu atom in our test against measurement. So it makes Cu₂O unstable against CuO and Cu, though the real one is stable.", "r²SCAN+U can choose the wrong magnetic order, or give one to a crystal that really has none."], "values": {"band_gap_eV": 2.51, "gap_type": "indirect, but nearly direct", "least_direct_gap_eV": 2.52, "sizes_of_the_largest_moments_within_atomic_spheres_μB": {"Mn": 1.48, "Cu": 0.73}}, "structure": {"cell": {"a": 7.21, "b": 8.093, "c": 9.906, "beta": 110.75}, "sites": [["Cu", "8f", 0.2058, 0.0705, 0.4905], ["Mn", "8f", 0.2444, 0.26, 0.7948], ["O", "4e", 0, 0.6757, 0.25], ["O", "8f", 0.1262, 0.0829, 0.1057], ["O", "8f", 0.2146, 0.2558, 0.3655], ["O", "8f", 0.2946, 0.0871, 0.8864]], "relaxed_in": "r²SCAN+U (U = 1.7 eV on Mn)", "starting_structure": "a guess, made by putting other elements into another crystal's structure, and relaxing or resizing it with learned potentials"}, "ground_state": {"method": "r²SCAN+U", "program": "dft", "energy_above_hull_meV_per_atom": 233, "band_gap_eV": 0.59, "magnetic_order": "antiferromagnetic"}, "run_times": {"this_property": ["HSE06 single point with band energies (44 atoms, 20 k-points, bands at 7 k-points, spin-polarised): 84 s on 32 vCPUs (AMD EPYC)."]}}